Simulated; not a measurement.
{"formula": "TiTaRhPt", "space_group": "I-4m2", "property": "optical response and colour of a metal", "method": {"name": "r²SCAN", "program": "dft", "known_error": "In our tests on 21 metals, its reflectance near 633 nm missed the measured one by 4 percentage points in the median, but by 19 to 28 in copper, TiN and AuAl₂, and in an earlier test by 38 in VN."}, "notes": ["The spectrum is that of independent particles, without local fields or spin–orbit coupling. The free electrons' damping isn't calculated, but taken as 0.1 eV. The transitions between bands are smeared by 0.1 eV, and their lifetimes, which would smooth peaks and dips, are left out.", "A reflectance is a flat surface's at normal incidence, and the colour is that of its mirror reflection in daylight. They and ε are means over polarisations. The film is free-standing and has that mean ε, and the sunlight is AM1.5G. The sphere is far smaller than the wavelength, and a value for a range is a mean over photon energy. The dip is the lowest clear local minimum from 390 to 750 nm, and its place is only rough.", "The lowest plasmon is taken as the first energy at which ε₁ rises through zero with an ε₂ under 2, or under 5 if that zero is sharp. The strongest peak of energy loss can lie far higher. Over 8 eV ε₁ often grazes zero, so the plasmon can be many eV wide, and another zero could have counted. Its energy hasn't been tested against measurement."], "structure": {"cell": {"a": 3.856, "c": 8.342}, "sites": [["Ti", "2a", 0, 0, 0], ["Ta", "2c", 0, 0.5, 0.25], ["Rh", "2d", 0, 0.5, 0.75], ["Pt", "2b", 0, 0, 0.5]], "relaxed_in": "r²SCAN", "starting_structure": "a calculated one from the Alexandria database"}, "values": {"unscreened_plasma_energy_of_free_electrons_eV": 4.75, "least_unscreened_plasma_energy_over_polarisations_eV": 4.65, "polarisation_of_plasmon_and_onset": "none, as they are those of the mean ε", "lowest_plasmon_eV": 13.56, "interband_onset_eV": null, "reflectance_percent": {"450 nm": 54, "550 nm": 59, "633 nm": 55, "650 nm": 54}, "permittivity_at_633_nm": {"ε1": 2.3, "ε2": 19}, "dip_in_reflectance": {"wavelength_nm": 650, "reflectance_percent": 54}, "interband_ε2": {"0.5 eV": 35, "0.75 eV": 46, "1 eV": 50, "1.25 eV": 42, "1.5 eV": 30, "2 eV": 19, "3 eV": 20, "5 eV": 11}, "colour_CIELAB": {"L*": 81, "a*": -3, "b*": 3, "C*": 4}, "sunlight_absorbed_by_an_opaque_piece_percent": 41, "daylight_through_a_10_nm_film_percent": 19, "width_of_hyperbolic_range_eV": 0.0, "absorption_of_a_small_sphere_in_water_um2_per_um3": {"400 to 700 nm": 10, "700 to 1350 nm": 4.4}, "mean_interband_ε2_from_800_to_2500_nm": 43}, "ground_state": {"method": "r²SCAN", "program": "dft", "energy_above_hull_meV_per_atom": 107, "magnetic_order": "none"}, "notes_on_the_results": {"notes": ["The free electrons' plasma energy is 4.75 eV (4.8 across c and 4.7 along c). The mean ε₁ first rises through zero at 0.74 eV, but with an ε₂ of 52 that is too damped to count as a plasmon. The lowest zero that is sharp, or has little loss, is the plasmon at 13.56 eV.", "Up to 8 eV, the mean ε₂ of the transitions between bands has a local peak of 51 at 1.0 eV. It is already over 1 at 0.3 eV, the lowest energy that is looked at, so no onset is given. A clear window, in which it stays under 1 just above the plasmon, is looked for only where the plasmon lies under 5 eV.", "At 633 nm, by axis, ε is 15 + 15i across c and −22 + 28i along c. Depending on the polarisation, it reflects 44% across c and 75% along c, a contrast of 31 points.", "The absorption of a small sphere of it in water has no strong, clear peak between 0.5 and 5 eV, but rises to 47 μm² per μm³ by 5 eV. The sphere's plasmon needs ε₁ near −3.5 and a small ε₂.", "From 1.15 eV to 3.41 eV, ε₁ is negative for one polarisation and positive for another, and that is the widest of several such stretches. But to count as hyperbolic it has to be larger in size than ε₂ in both, and no such range is 0.05 eV wide. Within that stretch it comes nearest at 2.04 eV, where ε is 19 + 17i across c and −20 + 23i along c."]}, "run_times": {"this_property": ["r²SCAN single point with independent-particle optics (4 atoms, 972 k-points, 486-point k-mesh for the optics, 71 bands, k·p interpolation between the k-points): 29 s on 4 vCPUs (AMD EPYC)."]}}